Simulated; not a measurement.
{"material": "YIr on AlGaAs₂(110)", "family": "metallic compounds on III–V and II–VI semiconductors", "design": {"semiconductor": "AlGaAs2", "face": "(110)", "contact": "YIr"}, "name": "YIr on AlGaAs₂(110)", "semiconductor": "AlGaAs2", "semiconductor_face": "(110)", "contact": "YIr", "contact_structure": "relaxed from COD 1523282", "contact_space_group": "Pm-3m", "spin": "none, so any magnetic order is left out", "terminating_element": null, "segregated_element": null, "method": "Periodic cells of alternating semiconductor and contact, each with two interfaces and its own orientation of the contact, which takes the strain. The learned potential PET-MAD chose each cell's endings and arrangement. Our DFT code then relaxed all but the semiconductor's middle in r²SCAN (PAW, 480 eV). A barrier joins r²SCAN's Fermi level to the bulk's HSE06 band edges through the electrostatic potential in that middle, with spin–orbit coupling in the valence edge. It and the interface energy are means of the cell's two interfaces. The interface energy is against the bulk semiconductor and the strained contact, whose strain energy is the learned potential's, at the chemical potentials given, which are in the middle of any range that is left free, and against the pure element for any added atoms. That with no reservoir has each cell at the potentials that favour it least, of those that the two crystals allow with the difference between the two mixed elements held as given. A relaxation has settled once its forces are under 0.12 eV/Å and the next step promises under 0.03 eV, or once they are under 0.35 eV/Å and two steps have gained under 0.03 eV.", "check_against_measurements": {"summary": "This method failed its comparison with measurements on such contacts. Against 47 published barriers of cleanly laid contacts on III–V crystals, nearly all pure metals and two on an antimony-covered face, it was 0.30 eV off (root mean square), and 0.19 eV too low on average. The difference between two contacts on one crystal was 0.22 eV off, which is worse than the 0.17 eV of predicting none, though the difference between two semiconductors under one metal did beat that. These compounds, the ordered alloys and interface energies are unchecked. So these values are this method's, and aren't known to be a real contact's.", "properties": {}}, "notes": ["arsenic's chemical potential is against its layers as r²SCAN relaxed them, which lie much further apart than in grey arsenic", "every interface is clean and at 0 K; the search lets the outer 3 to 4 Å of each crystal mix, which for a reactive metal can take up most or all of the contact, as that may be only 11 Å thick", "the search is short and can miss the lowest arrangement, and the barriers have no image lowering or band bending", "the k-mesh is shifted to leave out the zone's centre, so states at a band's very edge aren't sampled; a negative barrier means that the Fermi level lies in the band, and its size is rough", "VASP supplied the band edges' small steps from the k-mesh to the true extrema, and the spin–orbit shift", "the two mixed elements' chemical potentials differ as the energies of formation of AlAs and GaAs do, or as nearly as the contact allows", "AlGaAs₂ is an ordered crystal, which stands for the alloy with equal parts", "a parent compound's calculated gap is 0.2 to 0.4 eV too narrow, so this crystal's is probably narrower than the real alloy's"], "caution": "Some of these results are doubtful; see the notes after them.", "electron_barrier_eV": 0.8, "hole_barrier_eV": 0.93, "hse06_band_gap_eV": 1.74, "interface_energy_J_per_m2": -0.08, "interface_energy_with_no_reservoir_J_per_m2": 0.71, "values_are": "means over the cells", "cells_without_a_result": 0, "barrier_standard_error_eV": 0.11, "barrier_standard_error_is": "from the difference between a cell's two interfaces", "chemical_potentials_against_the_elements_eV": {"Al": -0.79, "Ga": -0.45, "As": -0.45, "Y": -0.88, "Ir": -0.88}, "cells": [{"contact_face": "(100)", "contact_strains_percent": [1.7, -4.1], "area_angstrom2": 68.3, "formula": "Al18As43Ga21Ir24Y32", "electron_barrier_eV": 0.74, "hole_barrier_eV": 1.0, "interface_energy_J_per_m2": -0.12, "rough_electron_barriers_at_the_semiconductors_upper_and_lower_faces_from_the_field_in_its_middle_eV": [0.89, 0.58], "depth_of_the_deepest_atom_whose_bonding_differs_from_the_bulks_angstrom": 4.0, "k_mesh": [4, 4, 1], "largest_force_eV_per_angstrom": 0.104, "relaxation_settled": true, "thickest_mixed_layer_angstrom": 2.0, "contact_atoms": 56, "contact_atoms_over_3.6_angstrom_from_the_semiconductors": 39, "structure_from_the_learned_potential": {"lattice_angstrom": [[4.015, 5.667, 0.0], [-8.029, 5.667, 0.0], [-3.821, 0.498, 44.743]], "species": ["Ir", "Ir", "Ir", "Ir", "Ir", "Ir", "Y", "Y", "Y", "Y", "Y", "Y", "As", "As", "As", "Y", "Y", "As", "As", "As", "Ga", "Ga", "Ga", "Al", "As", "Al", "Al", "As", "As", "Ga", "As", "Ga", "As", "Ga", "As", "Al", "Al", "Al", "As", "As", "As", "Ga", "As", "Ga", "As", "Ga", "As", "Al", "Al", "Al", "As", "As", "As", "Ga", "As", "Ga", "As", "Ga", "As", "Al", "Al", "Al", "As", "As", "As", "Ga", "As", "Ga", "As", "Ga", "As", "As", "As", "As", "Al", "Al", "Al", "Ga", "Ga", "Ga", "As", "As", "As", "As", "As", "Al", "As", "Al", "Al", "Ga", "As", "Ga", "Ga", "As", "As", "As", "Y", "Y", "Y", "Y", "Y", "Y", "Ir", "Ir", "Ir", "Ir", "Ir", "Ir", "Y", "Y", "Y", "Y", "Y", "Y", "Ir", "Ir", "Ir", "Ir", "Ir", "Ir", "Y", "Y", "Y", "Y", "Y", "Y", "Ir", "Ir", "Ir", "Ir", "Ir", "Ir", "Y", "Y", "Y", "Y", "Y", "Y"], "cartesian_positions_angstrom": [[-3.496, 5.367, -16.039], [-4.207, 10.162, -16.039], [-0.897, 3.534, -15.941], [-6.222, 7.332, -15.927], [-1.511, 8.18, -15.884], [1.186, 6.402, -15.865], [-5.878, 4.915, -14.48], [1.541, 4.102, -14.346], [-3.896, 7.682, -14.31], [-3.218, 3.034, -14.232], [-1.256, 5.787, -14.22], [-0.45, 1.302, -14.213], [-4.053, 10.121, -12.709], [-3.878, 5.248, -12.422], [-0.176, 4.203, -12.078], [-2.076, 10.114, -10.786], [2.218, 4.334, -10.624], [1.904, 7.243, -10.397], [-5.956, 7.219, -10.248], [-1.929, 7.389, -10.113], [-0.159, 5.822, -10.122], [-3.796, 5.972, -9.991], [-0.075, 0.906, -9.057], [-1.95, 2.746, -8.156], [-4.062, 9.883, -8.139], [-6.307, 8.324, -8.038], [-1.952, 8.537, -7.954], [-3.959, 4.306, -8.102], [-0.055, 4.356, -8.094], [-4.015, 5.667, -6.022], [-2.007, 7.089, -6.022], [4.015, 5.667, -6.022], [-6.022, 7.089, -6.022], [0.0, 5.667, -6.022], [-2.007, 1.422, -6.022], [-2.007, 8.5, -4.015], [2.007, 2.833, -4.015], [-2.007, 2.833, -4.015], [-4.015, 4.245, -4.015], [-4.015, 9.911, -4.015], [0.0, 4.245, -4.015], [-4.015, 5.667, -2.007], [-2.007, 7.089, -2.007], [4.015, 5.667, -2.007], [-6.022, 7.089, -2.007], [0.0, 5.667, -2.007], [-2.007, 1.422, -2.007], [-2.007, 8.5, 0.0], [-6.022, 8.5, 0.0], [-2.007, 2.833, 0.0], [-4.015, 4.245, 0.0], [-4.015, 9.911, 0.0], [0.0, 4.245, 0.0], [-4.015, 5.667, 2.007], [-2.007, 7.089, 2.007], [4.015, 5.667, 2.007], [-6.022, 7.089, 2.007], [0.0, 5.667, 2.007], [-2.007, 1.422, 2.007], [-2.007, 8.5, 4.015], [-6.022, 8.5, 4.015], [-2.007, 2.833, 4.015], [-4.015, 4.245, 4.015], [-4.015, 9.911, 4.015], [0.0, 4.245, 4.015], [-4.015, 5.667, 6.022], [-2.007, 7.089, 6.022], [4.015, 5.667, 6.022], [-6.022, 7.089, 6.022], [0.0, 5.667, 6.022], [-2.007, 1.422, 6.022], [-4.023, 4.209, 7.992], [-0.001, 4.241, 8.037], [-4.017, 9.916, 8.036], [-6.021, 8.501, 8.028], [-2.028, 8.488, 8.035], [-2.002, 2.817, 8.049], [-4.037, 5.638, 9.959], [-0.016, 5.682, 10.029], [-3.992, 11.337, 10.048], [-6.011, 7.106, 10.046], [-2.04, 7.067, 10.051], [2.014, 7.081, 10.086], [-4.059, 4.145, 11.924], [-0.018, 4.275, 12.046], [-6.008, 8.588, 12.016], [-3.978, 9.955, 12.081], [-2.061, 8.417, 12.1], [-1.995, 2.785, 12.134], [-4.12, 5.771, 13.699], [-6.058, 7.306, 14.07], [0.02, 5.421, 14.213], [-3.909, 11.19, 14.243], [-2.117, 7.045, 14.211], [2.047, 7.224, 14.292], [-4.614, 4.06, 15.415], [0.245, 2.507, 16.473], [-2.155, 4.616, 16.527], [-3.067, 9.167, 16.522], [2.278, 5.35, 16.602], [-0.199, 7.314, 16.599], [-5.058, 6.482, 16.684], [-7.386, 5.929, 18.215], [-4.658, 4.048, 18.222], [-1.961, 2.154, 18.269], [-2.647, 6.854, 18.278], [-5.393, 8.77, 18.293], [0.021, 4.926, 18.311], [-0.315, 7.343, 20.046], [2.345, 5.439, 20.068], [-2.991, 9.226, 20.019], [-2.329, 4.508, 20.035], [0.334, 2.588, 20.047], [-5.014, 6.379, 20.067], [-4.676, 4.027, 21.766], [-2.001, 2.138, 21.792], [-7.348, 5.9, 21.787], [-2.662, 6.866, 21.776], [0.007, 4.97, 21.783], [-5.339, 8.742, 21.778], [-0.323, 7.335, 23.517], [2.351, 5.437, 23.511], [-2.995, 9.217, 23.512], [-2.334, 4.499, 23.508], [0.346, 2.604, 23.513], [-5.006, 6.377, 23.522], [-4.672, 4.026, 25.272], [-1.997, 2.142, 25.268], [-7.343, 5.906, 25.257], [-2.661, 6.855, 25.256], [0.005, 4.97, 25.228], [-5.341, 8.734, 25.255], [-0.323, 7.338, 26.996], [2.346, 5.428, 26.932], [-3.004, 9.2, 26.99], [-2.324, 4.514, 26.976], [0.348, 2.606, 26.972], [-4.996, 6.376, 27.003]]}, "structure_relaxed_in_r2scan": {"lattice_angstrom": [[4.015, 5.667, 0.0], [-8.029, 5.667, 0.0], [-3.81, 0.507, 44.764]], "species": ["Ir", "Ir", "Ir", "Ir", "Ir", "Ir", "Y", "Y", "Y", "Y", "Y", "Y", "As", "As", "As", "Y", "Y", "As", "As", "As", "Ga", "Ga", "Ga", "Al", "As", "Al", "Al", "As", "As", "Ga", "As", "Ga", "As", "Ga", "As", "Al", "Al", "Al", "As", "As", "As", "Ga", "As", "Ga", "As", "Ga", "As", "Al", "Al", "Al", "As", "As", "As", "Ga", "As", "Ga", "As", "Ga", "As", "Al", "Al", "Al", "As", "As", "As", "Ga", "As", "Ga", "As", "Ga", "As", "As", "As", "As", "Al", "Al", "Al", "Ga", "Ga", "Ga", "As", "As", "As", "As", "As", "Al", "As", "Al", "Al", "Ga", "As", "Ga", "Ga", "As", "As", "As", "Y", "Y", "Y", "Y", "Y", "Y", "Ir", "Ir", "Ir", "Ir", "Ir", "Ir", "Y", "Y", "Y", "Y", "Y", "Y", "Ir", "Ir", "Ir", "Ir", "Ir", "Ir", "Y", "Y", "Y", "Y", "Y", "Y", "Ir", "Ir", "Ir", "Ir", "Ir", "Ir", "Y", "Y", "Y", "Y", "Y", "Y"], "cartesian_positions_angstrom": [[-3.522, 5.376, -16.017], [-4.208, 10.152, -16.065], [-0.893, 3.512, -15.932], [-6.227, 7.34, -15.953], [-1.526, 8.168, -15.926], [1.182, 6.426, -15.899], [-5.907, 4.891, -14.474], [1.571, 4.151, -14.333], [-3.917, 7.686, -14.288], [-3.23, 3.032, -14.232], [-1.282, 5.753, -14.194], [-0.427, 1.309, -14.19], [-4.043, 10.125, -12.642], [-3.845, 5.27, -12.456], [-0.165, 4.2, -12.094], [-2.054, 10.141, -10.765], [2.217, 4.344, -10.593], [1.899, 7.252, -10.41], [-5.957, 7.232, -10.244], [-1.928, 7.403, -10.119], [-0.162, 5.846, -10.126], [-3.795, 5.993, -10.008], [-0.098, 0.954, -8.935], [-1.958, 2.749, -8.178], [-4.068, 9.872, -8.11], [-6.326, 8.31, -8.049], [-1.959, 8.544, -7.952], [-3.961, 4.314, -8.1], [-0.071, 4.371, -8.111], [-4.015, 5.667, -6.022], [-2.007, 7.089, -6.022], [4.015, 5.667, -6.022], [-6.022, 7.089, -6.022], [0.0, 5.667, -6.022], [-2.007, 1.422, -6.022], [-2.007, 8.5, -4.015], [2.007, 2.833, -4.015], [-2.007, 2.833, -4.015], [-4.015, 4.245, -4.015], [-4.015, 9.911, -4.015], [0.0, 4.245, -4.015], [-4.015, 5.667, -2.007], [-2.007, 7.089, -2.007], [4.015, 5.667, -2.007], [-6.022, 7.089, -2.007], [0.0, 5.667, -2.007], [-2.007, 1.422, -2.007], [-2.007, 8.5, 0.0], [-6.022, 8.5, 0.0], [-2.007, 2.833, 0.0], [-4.015, 4.245, 0.0], [-4.015, 9.911, 0.0], [0.0, 4.245, 0.0], [-4.015, 5.667, 2.007], [-2.007, 7.089, 2.007], [4.015, 5.667, 2.007], [-6.022, 7.089, 2.007], [0.0, 5.667, 2.007], [-2.007, 1.422, 2.007], [-2.007, 8.5, 4.015], [-6.022, 8.5, 4.015], [-2.007, 2.833, 4.015], [-4.015, 4.245, 4.015], [-4.015, 9.911, 4.015], [0.0, 4.245, 4.015], [-4.015, 5.667, 6.022], [-2.007, 7.089, 6.022], [4.015, 5.667, 6.022], [-6.022, 7.089, 6.022], [0.0, 5.667, 6.022], [-2.007, 1.422, 6.022], [-4.026, 4.213, 7.991], [-0.004, 4.247, 8.026], [-4.025, 9.916, 8.017], [-6.027, 8.498, 8.031], [-2.033, 8.488, 8.041], [-2.005, 2.818, 8.055], [-4.043, 5.632, 9.969], [-0.019, 5.681, 10.021], [-4.015, 11.323, 10.029], [-6.029, 7.082, 10.032], [-2.044, 7.06, 10.046], [2.002, 7.084, 10.085], [-4.061, 4.15, 11.936], [-0.029, 4.263, 12.008], [-6.038, 8.548, 12.01], [-4.013, 9.915, 12.016], [-2.073, 8.414, 12.106], [-1.999, 2.784, 12.154], [-4.155, 5.792, 13.698], [-6.155, 7.221, 14.047], [0.02, 5.348, 14.213], [-3.964, 11.095, 14.2], [-2.134, 7.057, 14.214], [2.047, 7.209, 14.298], [-4.596, 4.066, 15.417], [0.269, 2.553, 16.492], [-2.142, 4.65, 16.527], [-3.056, 9.181, 16.532], [2.324, 5.385, 16.611], [-0.185, 7.33, 16.597], [-5.048, 6.503, 16.668], [-7.362, 5.956, 18.248], [-4.613, 4.07, 18.227], [-1.95, 2.187, 18.268], [-2.64, 6.86, 18.275], [-5.377, 8.785, 18.276], [0.045, 4.947, 18.315], [-0.301, 7.356, 20.062], [2.362, 5.454, 20.085], [-2.983, 9.234, 20.039], [-2.31, 4.524, 20.056], [0.346, 2.61, 20.076], [-5.0, 6.402, 20.083], [-4.664, 4.035, 21.769], [-1.993, 2.148, 21.793], [-7.343, 5.914, 21.779], [-2.651, 6.878, 21.772], [0.025, 4.983, 21.788], [-5.334, 8.758, 21.78], [-0.318, 7.341, 23.524], [2.359, 5.445, 23.518], [-2.993, 9.225, 23.516], [-2.322, 4.514, 23.515], [0.353, 2.614, 23.522], [-5.0, 6.391, 23.525], [-4.664, 4.037, 25.274], [-1.996, 2.154, 25.277], [-7.336, 5.912, 25.266], [-2.663, 6.868, 25.28], [0.012, 4.978, 25.261], [-5.332, 8.736, 25.275], [-0.32, 7.349, 26.997], [2.353, 5.433, 26.931], [-3.001, 9.216, 26.989], [-2.321, 4.531, 26.976], [0.353, 2.608, 26.97], [-4.999, 6.375, 27.006]]}}, {"contact_face": "(110)", "contact_strains_percent": [-4.0, -4.2], "area_angstrom2": 45.5, "formula": "Al12As29Ga14Ir15Y19", "electron_barrier_eV": 0.71, "hole_barrier_eV": 1.03, "interface_energy_J_per_m2": -0.36, "rough_electron_barriers_at_the_semiconductors_upper_and_lower_faces_from_the_field_in_its_middle_eV": [0.56, 0.87], "k_mesh": [6, 4, 1], "largest_force_eV_per_angstrom": 0.071, "relaxation_settled": true, "thickest_mixed_layer_angstrom": 3.3, "contact_atoms": 34, "contact_atoms_over_3.6_angstrom_from_the_semiconductors": 17, "structure_from_the_learned_potential": {"lattice_angstrom": [[0.0, 5.667, 0.0], [-8.029, 0.0, 0.0], [2.197, -0.029, 42.493]], "species": ["Ir", "Ir", "Ir", "Y", "Y", "Y", "Ga", "Y", "Y", "As", "Ir", "Ir", "Y", "Ga", "As", "Y", "As", "As", "As", "Al", "Al", "As", "As", "Ga", "Ga", "Al", "Al", "As", "As", "Ga", "As", "Ga", "As", "Al", "Al", "As", "As", "Ga", "As", "Ga", "As", "Al", "Al", "As", "As", "Ga", "As", "Ga", "As", "Al", "Al", "As", "As", "Ga", "As", "Ga", "As", "As", "As", "Al", "Al", "Ga", "Ga", "As", "As", "As", "Y", "Y", "Y", "Ir", "As", "Ir", "Y", "Ir", "Ir", "Y", "Y", "Y", "Ir", "Y", "Ir", "Y", "Ir", "Y", "Ir", "Y", "Ir", "Y", "Ir"], "cartesian_positions_angstrom": [[-3.286, 0.371, -20.026], [-5.966, 4.145, -20.015], [-0.65, 2.257, -19.913], [-0.605, 5.088, -19.63], [-3.277, 3.199, -19.652], [-6.004, 1.275, -19.565], [-5.536, 3.632, -17.648], [-3.444, 0.341, -17.309], [-0.479, 2.575, -17.06], [-7.816, 5.356, -16.666], [-5.948, 1.438, -16.482], [-3.45, 3.328, -16.263], [-5.792, 4.414, -14.653], [-4.242, 1.525, -14.633], [-1.857, 2.029, -14.39], [-1.849, 4.88, -14.369], [-6.539, 1.529, -13.903], [-3.99, 4.328, -12.169], [-8.014, 4.326, -12.13], [-1.984, 2.845, -11.964], [-6.023, 2.853, -11.907], [-2.012, 1.383, -10.032], [-6.009, 1.404, -9.972], [-4.019, 5.638, -10.081], [-8.021, 5.66, -10.077], [-2.005, 2.834, -8.027], [-6.02, 2.852, -7.997], [-0.003, 4.249, -8.05], [-4.008, 4.244, -8.046], [-4.015, 0.0, -6.022], [-6.022, 1.422, -6.022], [0.0, 0.0, -6.022], [-2.007, 1.422, -6.022], [-6.022, 2.833, -4.015], [-2.007, 2.833, -4.015], [-4.015, 4.245, -4.015], [0.0, 4.245, -4.015], [-4.015, 0.0, -2.007], [-6.022, 1.422, -2.007], [0.0, 0.0, -2.007], [-2.007, 1.422, -2.007], [-6.022, 2.833, 0.0], [-2.007, 2.833, 0.0], [-4.015, 4.245, 0.0], [0.0, 4.245, 0.0], [-4.015, 0.0, 2.007], [-6.022, 1.422, 2.007], [0.0, 0.0, 2.007], [-2.007, 1.422, 2.007], [-6.022, 2.833, 4.015], [-2.007, 2.833, 4.015], [-4.015, 4.245, 4.015], [0.0, 4.245, 4.015], [-4.015, 0.0, 6.022], [-6.022, 1.422, 6.022], [0.0, 0.0, 6.022], [-2.007, 1.422, 6.022], [-4.052, 4.214, 7.986], [-8.009, 4.226, 8.062], [-2.009, 2.876, 7.96], [-6.036, 2.76, 8.117], [-3.886, 5.66, 9.904], [-0.06, 5.706, 10.032], [-1.978, 1.562, 9.969], [-6.017, 1.439, 10.32], [-3.365, 4.366, 11.952], [-0.863, 3.053, 12.306], [-6.018, 4.782, 12.515], [-3.703, 1.596, 12.562], [-6.397, 2.004, 12.808], [-0.588, 0.205, 12.674], [-7.785, 4.045, 14.935], [-2.47, 4.993, 14.923], [-5.102, 0.286, 15.122], [-2.429, 2.172, 15.109], [-5.104, 3.112, 15.248], [-7.766, 1.223, 15.221], [-3.745, 1.231, 17.664], [-3.75, 4.094, 17.625], [-1.084, 3.15, 17.606], [-1.1, 0.289, 17.602], [-6.443, 5.018, 17.682], [-6.423, 2.186, 17.698], [-2.421, 5.034, 20.126], [-2.422, 2.205, 20.192], [-7.782, 1.266, 20.158], [-7.776, 4.094, 20.199], [-5.1, 3.115, 20.178], [-5.109, 0.279, 20.233]]}, "structure_relaxed_in_r2scan": {"lattice_angstrom": [[0.0, 5.667, 0.0], [-8.029, 0.0, 0.0], [2.14, -0.002, 42.581]], "species": ["Ir", "Ir", "Ir", "Y", "Y", "Y", "Ga", "Y", "Y", "As", "Ir", "Ir", "Y", "Ga", "As", "Y", "As", "As", "As", "Al", "Al", "As", "As", "Ga", "Ga", "Al", "Al", "As", "As", "Ga", "As", "Ga", "As", "Al", "Al", "As", "As", "Ga", "As", "Ga", "As", "Al", "Al", "As", "As", "Ga", "As", "Ga", "As", "Al", "Al", "As", "As", "Ga", "As", "Ga", "As", "As", "As", "Al", "Al", "Ga", "Ga", "As", "As", "As", "Y", "Y", "Y", "Ir", "As", "Ir", "Y", "Ir", "Ir", "Y", "Y", "Y", "Ir", "Y", "Ir", "Y", "Ir", "Y", "Ir", "Y", "Ir", "Y", "Ir"], "cartesian_positions_angstrom": [[-3.238, 0.379, -20.04], [-5.919, 4.153, -20.029], [-0.62, 2.242, -19.913], [-0.541, 5.072, -19.652], [-3.239, 3.207, -19.697], [-5.971, 1.289, -19.614], [-5.516, 3.616, -17.661], [-3.47, 0.327, -17.348], [-0.518, 2.569, -17.018], [-7.846, 5.328, -16.666], [-5.988, 1.418, -16.538], [-3.465, 3.316, -16.244], [-5.901, 4.423, -14.601], [-4.261, 1.472, -14.696], [-1.871, 2.082, -14.381], [-1.895, 4.927, -14.353], [-6.585, 1.589, -13.946], [-4.003, 4.334, -12.137], [-7.997, 4.32, -12.103], [-1.983, 2.869, -11.963], [-6.016, 2.828, -11.906], [-2.012, 1.392, -10.032], [-6.005, 1.399, -9.962], [-4.014, 5.641, -10.068], [-8.02, 5.666, -10.078], [-2.002, 2.837, -8.034], [-6.019, 2.856, -8.004], [-0.001, 4.26, -8.041], [-4.005, 4.251, -8.031], [-4.015, 0.0, -6.022], [-6.022, 1.422, -6.022], [0.0, 0.0, -6.022], [-2.007, 1.422, -6.022], [-6.022, 2.833, -4.015], [-2.007, 2.833, -4.015], [-4.015, 4.245, -4.015], [0.0, 4.245, -4.015], [-4.015, 0.0, -2.007], [-6.022, 1.422, -2.007], [0.0, 0.0, -2.007], [-2.007, 1.422, -2.007], [-6.022, 2.833, 0.0], [-2.007, 2.833, 0.0], [-4.015, 4.245, 0.0], [0.0, 4.245, 0.0], [-4.015, 0.0, 2.007], [-6.022, 1.422, 2.007], [0.0, 0.0, 2.007], [-2.007, 1.422, 2.007], [-6.022, 2.833, 4.015], [-2.007, 2.833, 4.015], [-4.015, 4.245, 4.015], [0.0, 4.245, 4.015], [-4.015, 0.0, 6.022], [-6.022, 1.422, 6.022], [0.0, 0.0, 6.022], [-2.007, 1.422, 6.022], [-4.044, 4.213, 7.965], [-7.998, 4.238, 8.049], [-1.997, 2.889, 7.968], [-6.032, 2.754, 8.126], [-3.861, 5.661, 9.877], [-0.048, 5.73, 10.022], [-1.969, 1.58, 9.972], [-5.992, 1.433, 10.315], [-3.334, 4.407, 11.911], [-0.892, 2.998, 12.368], [-5.996, 4.721, 12.478], [-3.725, 1.631, 12.516], [-6.405, 1.956, 12.804], [-0.54, 0.166, 12.645], [-7.78, 4.028, 14.983], [-2.483, 5.007, 14.884], [-5.109, 0.27, 15.124], [-2.403, 2.187, 15.049], [-5.103, 3.102, 15.238], [-7.773, 1.194, 15.241], [-3.75, 1.228, 17.659], [-3.768, 4.085, 17.657], [-1.106, 3.177, 17.604], [-1.104, 0.318, 17.653], [-6.45, 5.014, 17.706], [-6.439, 2.177, 17.708], [-2.433, 5.057, 20.177], [-2.433, 2.233, 20.211], [-7.797, 1.28, 20.201], [-7.786, 4.106, 20.235], [-5.114, 3.114, 20.222], [-5.126, 0.277, 20.257]]}}, {"contact_face": "(110)", "contact_strains_percent": [1.8, 1.6], "area_angstrom2": 68.3, "formula": "Al21As43Ga21Ir20Y26", "electron_barrier_eV": 0.92, "hole_barrier_eV": 0.82, "interface_energy_J_per_m2": 0.12, "rough_electron_barriers_at_the_semiconductors_upper_and_lower_faces_from_the_field_in_its_middle_eV": [1.26, 0.57], "k_mesh": [4, 4, 1], "largest_force_eV_per_angstrom": 0.112, "relaxation_settled": true, "thickest_mixed_layer_angstrom": 2.8, "contact_atoms": 46, "contact_atoms_over_3.6_angstrom_from_the_semiconductors": 27, "structure_from_the_learned_potential": {"lattice_angstrom": [[4.015, 5.667, 0.0], [-8.029, 5.667, 0.0], [-3.587, -1.449, 42.933]], "species": ["Y", "Y", "Y", "Ir", "Ir", "Ir", "Ir", "Y", "Y", "Ir", "Y", "Y", "Y", "Ir", "Ga", "As", "Ga", "Ga", "As", "Y", "As", "Al", "Y", "As", "Al", "As", "Al", "As", "As", "As", "As", "Ga", "Ga", "Ga", "Al", "Al", "Al", "As", "As", "As", "Ga", "As", "Ga", "As", "Ga", "As", "Al", "Al", "Al", "As", "As", "As", "Ga", "As", "Ga", "As", "Ga", "As", "Al", "Al", "Al", "As", "As", "As", "Ga", "As", "Ga", "As", "Ga", "As", "Al", "Al", "Al", "As", "As", "As", "Ga", "As", "Ga", "As", "Ga", "As", "As", "As", "As", "Al", "Al", "Al", "Ga", "Ga", "As", "As", "Ga", "As", "As", "Al", "Al", "As", "Y", "Al", "As", "Y", "Y", "Ir", "Ir", "Y", "As", "Y", "Y", "Ir", "Ir", "Ir", "Ir", "Y", "Y", "Y", "Ir", "Y", "Ir", "Y", "Ir", "Y", "Ir", "Y", "Ir", "Y", "Ir", "Y", "Ir", "Y", "Ir"], "cartesian_positions_angstrom": [[-4.151, 4.734, -19.294], [1.847, 4.676, -19.17], [-2.195, 7.592, -19.121], [-5.18, 7.402, -19.081], [-3.153, 10.287, -19.121], [-1.111, 4.866, -19.029], [0.908, 7.653, -19.026], [-0.062, 1.83, -18.893], [-2.16, 3.663, -16.822], [3.042, 5.583, -16.83], [-0.014, 6.568, -16.644], [-4.648, 8.426, -16.594], [-6.18, 5.268, -16.609], [0.768, 4.009, -16.419], [-0.016, 1.835, -15.613], [-2.088, 8.328, -15.124], [-3.166, 5.698, -14.686], [-0.683, 4.553, -14.437], [-2.383, 2.181, -14.23], [2.343, 5.163, -14.202], [-6.073, 6.942, -14.136], [-2.045, 10.182, -13.372], [-0.85, 7.202, -12.784], [-3.869, 4.626, -12.196], [-5.922, 8.271, -12.032], [0.157, 4.278, -12.03], [-1.992, 3.039, -11.968], [-4.036, 9.823, -12.039], [-1.986, 7.186, -10.141], [1.99, 7.107, -10.073], [-6.066, 7.017, -9.982], [-4.059, 11.262, -10.059], [-3.969, 5.736, -10.0], [-0.052, 5.728, -9.865], [-1.987, 8.491, -8.052], [-2.024, 2.83, -8.019], [-6.003, 8.486, -8.012], [-4.007, 4.251, -8.049], [-4.013, 9.894, -8.032], [0.01, 4.2, -8.001], [-4.015, 5.667, -6.022], [-2.007, 7.089, -6.022], [4.015, 5.667, -6.022], [-6.022, 7.089, -6.022], [0.0, 5.667, -6.022], [-2.007, 1.422, -6.022], [-2.007, 8.5, -4.015], [2.007, 2.833, -4.015], [-2.007, 2.833, -4.015], [-4.015, 4.245, -4.015], [-4.015, 9.911, -4.015], [0.0, 4.245, -4.015], [-4.015, 5.667, -2.007], [-2.007, 7.089, -2.007], [4.015, 5.667, -2.007], [-6.022, 7.089, -2.007], [0.0, 5.667, -2.007], [-2.007, 1.422, -2.007], [-2.007, 8.5, 0.0], [-6.022, 8.5, 0.0], [-2.007, 2.833, 0.0], [-4.015, 4.245, 0.0], [-4.015, 9.911, 0.0], [0.0, 4.245, 0.0], [-4.015, 5.667, 2.007], [-2.007, 7.089, 2.007], [4.015, 5.667, 2.007], [-6.022, 7.089, 2.007], [0.0, 5.667, 2.007], [-2.007, 1.422, 2.007], [-2.007, 8.5, 4.015], [-6.022, 8.5, 4.015], [-2.007, 2.833, 4.015], [-4.015, 4.245, 4.015], [-4.015, 9.911, 4.015], [0.0, 4.245, 4.015], [-4.015, 5.667, 6.022], [-2.007, 7.089, 6.022], [4.015, 5.667, 6.022], [-6.022, 7.089, 6.022], [0.0, 5.667, 6.022], [-2.007, 1.422, 6.022], [-4.006, 9.911, 8.014], [-4.041, 4.227, 8.022], [0.011, 4.249, 8.031], [-2.026, 2.86, 8.01], [-5.998, 8.506, 8.028], [-2.018, 8.432, 8.091], [3.932, 5.824, 9.883], [0.031, 5.854, 9.886], [-5.957, 6.991, 10.008], [1.992, 7.293, 10.112], [-4.14, 5.25, 10.279], [-2.104, 7.042, 10.189], [-3.916, 10.01, 11.85], [-1.519, 8.878, 11.916], [-6.032, 8.421, 11.973], [0.241, 4.502, 12.041], [-2.446, 3.371, 12.459], [2.337, 5.106, 13.393], [-3.349, 5.677, 13.79], [-6.22, 5.889, 14.182], [-0.487, 6.172, 14.26], [-0.858, 8.973, 14.266], [1.151, 3.127, 14.29], [-3.746, 8.442, 14.335], [-1.5, 1.628, 14.523], [2.253, 4.743, 16.564], [-3.647, 4.74, 16.56], [-2.768, 10.325, 16.624], [1.153, 7.618, 16.673], [-4.883, 7.523, 16.706], [-0.692, 4.796, 16.781], [0.219, 1.93, 16.787], [-1.746, 7.601, 16.829], [0.299, 6.113, 19.076], [-0.69, 8.96, 19.068], [-3.786, 8.953, 19.063], [3.274, 6.082, 19.039], [-1.751, 3.312, 19.087], [-2.761, 6.114, 19.09], [-5.736, 6.082, 19.026], [1.278, 3.303, 19.09], [2.25, 4.693, 21.446], [1.271, 7.497, 21.471], [-1.66, 7.519, 21.479], [-2.672, 10.362, 21.418], [0.264, 1.836, 21.413], [-0.705, 4.719, 21.506], [-3.716, 4.722, 21.47], [-4.765, 7.5, 21.438]]}, "structure_relaxed_in_r2scan": {"lattice_angstrom": [[4.015, 5.667, 0.0], [-8.029, 5.667, 0.0], [-3.537, -1.466, 42.933]], "species": ["Y", "Y", "Y", "Ir", "Ir", "Ir", "Ir", "Y", "Y", "Ir", "Y", "Y", "Y", "Ir", "Ga", "As", "Ga", "Ga", "As", "Y", "As", "Al", "Y", "As", "Al", "As", "Al", "As", "As", "As", "As", "Ga", "Ga", "Ga", "Al", "Al", "Al", "As", "As", "As", "Ga", "As", "Ga", "As", "Ga", "As", "Al", "Al", "Al", "As", "As", "As", "Ga", "As", "Ga", "As", "Ga", "As", "Al", "Al", "Al", "As", "As", "As", "Ga", "As", "Ga", "As", "Ga", "As", "Al", "Al", "Al", "As", "As", "As", "Ga", "As", "Ga", "As", "Ga", "As", "As", "As", "As", "Al", "Al", "Al", "Ga", "Ga", "As", "As", "Ga", "As", "As", "Al", "Al", "As", "Y", "Al", "As", "Y", "Y", "Ir", "Ir", "Y", "As", "Y", "Y", "Ir", "Ir", "Ir", "Ir", "Y", "Y", "Y", "Ir", "Y", "Ir", "Y", "Ir", "Y", "Ir", "Y", "Ir", "Y", "Ir", "Y", "Ir", "Y", "Ir"], "cartesian_positions_angstrom": [[-4.154, 4.74, -19.267], [1.865, 4.657, -19.139], [-2.197, 7.594, -19.111], [-5.192, 7.399, -19.108], [-3.134, 10.288, -19.113], [-1.083, 4.858, -19.041], [0.907, 7.675, -19.032], [-0.056, 1.825, -18.876], [-2.11, 3.692, -16.808], [3.02, 5.59, -16.803], [0.026, 6.605, -16.626], [-4.71, 8.403, -16.593], [-6.25, 5.224, -16.597], [0.74, 4.035, -16.401], [-0.016, 1.852, -15.614], [-2.154, 8.299, -15.079], [-3.166, 5.675, -14.69], [-0.609, 4.62, -14.427], [-2.386, 2.18, -14.227], [2.4, 5.186, -14.181], [-6.112, 6.888, -14.109], [-2.092, 10.153, -13.347], [-0.79, 7.233, -12.796], [-3.88, 4.621, -12.218], [-5.962, 8.28, -12.042], [0.162, 4.29, -11.981], [-1.976, 3.064, -11.996], [-4.022, 9.748, -11.973], [-1.979, 7.172, -10.134], [1.991, 7.133, -10.082], [-6.072, 7.019, -9.992], [-4.073, 11.266, -10.068], [-3.974, 5.74, -10.027], [-0.038, 5.72, -9.868], [-1.988, 8.488, -8.066], [-2.026, 2.839, -8.028], [-6.009, 8.482, -8.024], [-4.014, 4.264, -8.05], [-4.019, 9.903, -8.026], [0.015, 4.208, -7.987], [-4.015, 5.667, -6.022], [-2.007, 7.089, -6.022], [4.015, 5.667, -6.022], [-6.022, 7.089, -6.022], [0.0, 5.667, -6.022], [-2.007, 1.422, -6.022], [-2.007, 8.5, -4.015], [2.007, 2.833, -4.015], [-2.007, 2.833, -4.015], [-4.015, 4.245, -4.015], [-4.015, 9.911, -4.015], [0.0, 4.245, -4.015], [-4.015, 5.667, -2.007], [-2.007, 7.089, -2.007], [4.015, 5.667, -2.007], [-6.022, 7.089, -2.007], [0.0, 5.667, -2.007], [-2.007, 1.422, -2.007], [-2.007, 8.5, 0.0], [-6.022, 8.5, 0.0], [-2.007, 2.833, 0.0], [-4.015, 4.245, 0.0], [-4.015, 9.911, 0.0], [0.0, 4.245, 0.0], [-4.015, 5.667, 2.007], [-2.007, 7.089, 2.007], [4.015, 5.667, 2.007], [-6.022, 7.089, 2.007], [0.0, 5.667, 2.007], [-2.007, 1.422, 2.007], [-2.007, 8.5, 4.015], [-6.022, 8.5, 4.015], [-2.007, 2.833, 4.015], [-4.015, 4.245, 4.015], [-4.015, 9.911, 4.015], [0.0, 4.245, 4.015], [-4.015, 5.667, 6.022], [-2.007, 7.089, 6.022], [4.015, 5.667, 6.022], [-6.022, 7.089, 6.022], [0.0, 5.667, 6.022], [-2.007, 1.422, 6.022], [-4.019, 9.92, 8.015], [-4.042, 4.265, 8.013], [0.006, 4.264, 8.02], [-2.035, 2.88, 8.012], [-6.013, 8.498, 8.048], [-2.007, 8.47, 8.076], [3.912, 5.821, 9.901], [0.024, 5.882, 9.873], [-5.985, 6.99, 10.032], [1.989, 7.307, 10.108], [-4.107, 5.281, 10.344], [-2.097, 7.101, 10.152], [-3.988, 9.954, 11.859], [-1.584, 8.829, 11.939], [-6.144, 8.433, 11.981], [0.152, 4.541, 11.981], [-2.443, 3.322, 12.524], [2.253, 5.055, 13.387], [-3.46, 5.646, 13.695], [-6.333, 5.863, 14.147], [-0.556, 6.15, 14.246], [-0.945, 8.971, 14.272], [0.966, 3.137, 14.283], [-3.779, 8.37, 14.343], [-1.477, 1.553, 14.529], [2.274, 4.713, 16.559], [-3.61, 4.758, 16.513], [-2.761, 10.341, 16.636], [1.21, 7.662, 16.675], [-4.773, 7.515, 16.778], [-0.702, 4.775, 16.739], [0.284, 1.907, 16.786], [-1.698, 7.603, 16.838], [0.353, 6.104, 19.038], [-0.644, 8.957, 19.075], [-3.724, 8.951, 19.08], [3.33, 6.074, 19.064], [-1.705, 3.303, 19.076], [-2.678, 6.091, 19.12], [-5.672, 6.058, 19.033], [1.338, 3.27, 19.067], [2.284, 4.686, 21.433], [1.33, 7.492, 21.478], [-1.594, 7.504, 21.474], [-2.643, 10.362, 21.439], [0.312, 1.827, 21.41], [-0.659, 4.701, 21.512], [-3.658, 4.694, 21.476], [-4.687, 7.48, 21.437]]}}, {"contact_face": "(100)", "contact_strains_percent": [3.9, -6.2], "area_angstrom2": 91.0, "formula": "Al26As55Ga28Ir32Y39", "electron_barrier_eV": 0.85, "hole_barrier_eV": 0.89, "interface_energy_J_per_m2": 0.05, "rough_electron_barriers_at_the_semiconductors_upper_and_lower_faces_from_the_field_in_its_middle_eV": [1.01, 0.69], "depth_of_the_deepest_atom_whose_bonding_differs_from_the_bulks_angstrom": 4.1, "k_mesh": [4, 2, 1], "largest_force_eV_per_angstrom": 0.071, "relaxation_settled": true, "thickest_mixed_layer_angstrom": 3.4, "contact_atoms": 71, "contact_atoms_over_3.6_angstrom_from_the_semiconductors": 47, "structure_from_the_learned_potential": {"lattice_angstrom": [[4.015, 5.667, 0.0], [-12.044, 5.667, 0.0], [1.715, -2.676, 43.679]], "species": ["Ir", "Ir", "Ir", "Ir", "Ir", "Ir", "Ir", "Ir", "Al", "Al", "Y", "Y", "Y", "Y", "Y", "Y", "As", "As", "As", "As", "Y", "Ga", "As", "As", "As", "Ga", "Ga", "Ga", "Al", "Al", "Al", "Al", "As", "As", "As", "As", "Ga", "As", "Ga", "As", "Ga", "As", "Ga", "As", "Al", "Al", "Al", "Al", "As", "As", "As", "As", "Ga", "As", "Ga", "As", "Ga", "As", "Ga", "As", "Al", "Al", "Al", "Al", "As", "As", "As", "As", "Ga", "As", "Ga", "As", "Ga", "As", "Ga", "As", "Al", "Al", "Al", "Al", "As", "As", "As", "As", "Ga", "As", "Ga", "As", "Ga", "As", "Ga", "As", "As", "As", "As", "As", "Al", "Al", "Al", "Al", "Ga", "Ga", "Ga", "Ga", "As", "As", "As", "As", "As", "As", "As", "Al", "As", "Al", "Al", "Al", "Ga", "As", "Ga", "Ga", "As", "Ga", "As", "As", "Y", "Y", "Y", "Y", "Y", "Y", "Y", "Y", "Ir", "Ir", "Ir", "Ir", "Ir", "Ir", "Ir", "Ir", "Y", "Y", "Y", "Y", "Y", "Y", "Y", "Y", "Ir", "Ir", "Ir", "Ir", "Ir", "Ir", "Ir", "Ir", "Y", "Y", "Y", "Y", "Y", "Y", "Y", "Y", "Ir", "Ir", "Ir", "Ir", "Ir", "Ir", "Ir", "Ir", "Y", "Y", "Y", "Y", "Y", "Y", "Y", "Y"], "cartesian_positions_angstrom": [[-0.136, 4.399, -15.011], [-7.521, 10.744, -14.966], [-4.58, 3.678, -14.958], [-9.576, 7.767, -14.847], [-6.993, 5.695, -14.895], [-2.061, 1.69, -14.844], [-2.461, 6.608, -14.875], [-5.002, 8.521, -14.79], [-4.683, 6.088, -13.882], [-2.337, 4.227, -13.781], [2.212, 4.562, -13.497], [-9.329, 5.416, -13.207], [-7.088, 7.94, -13.015], [-0.17, 7.134, -13.083], [0.035, 1.831, -12.991], [-2.875, 8.983, -13.015], [-0.143, 4.496, -12.089], [-4.368, 4.389, -12.063], [-7.679, 10.391, -11.897], [-9.941, 7.29, -10.324], [-2.206, 4.211, -10.418], [-7.992, 5.487, -10.408], [-2.061, 7.239, -10.244], [-6.23, 7.368, -10.191], [-1.892, 1.457, -10.071], [-4.336, 6.024, -10.014], [0.101, 5.876, -9.88], [-11.78, 5.818, -9.765], [-9.96, 8.436, -8.156], [-2.084, 8.508, -8.08], [-5.985, 8.527, -8.048], [-2.034, 2.784, -7.921], [-8.032, 4.328, -8.119], [-4.061, 4.279, -8.067], [0.006, 4.22, -8.03], [-8.006, 9.912, -7.954], [-8.029, 5.667, -6.022], [-6.022, 7.089, -6.022], [-4.015, 5.667, -6.022], [-2.007, 7.089, -6.022], [4.015, 5.667, -6.022], [-10.037, 7.089, -6.022], [0.0, 5.667, -6.022], [-2.007, 1.422, -6.022], [-6.022, 8.5, -4.015], [-6.022, 2.833, -4.015], [2.007, 2.833, -4.015], [-2.007, 2.833, -4.015], [-8.029, 4.245, -4.015], [-4.015, 4.245, -4.015], [-8.029, 9.911, -4.015], [0.0, 4.245, -4.015], [-8.029, 5.667, -2.007], [-6.022, 7.089, -2.007], [-4.015, 5.667, -2.007], [-2.007, 7.089, -2.007], [4.015, 5.667, -2.007], [-10.037, 7.089, -2.007], [0.0, 5.667, -2.007], [-2.007, 1.422, -2.007], [-6.022, 8.5, 0.0], [-6.022, 2.833, 0.0], [-10.037, 8.5, 0.0], [-2.007, 2.833, 0.0], [-8.029, 4.245, 0.0], [-4.015, 4.245, 0.0], [-8.029, 9.911, 0.0], [0.0, 4.245, 0.0], [-8.029, 5.667, 2.007], [-6.022, 7.089, 2.007], [-4.015, 5.667, 2.007], [-2.007, 7.089, 2.007], [4.015, 5.667, 2.007], [-10.037, 7.089, 2.007], [0.0, 5.667, 2.007], [-2.007, 1.422, 2.007], [-6.022, 8.5, 4.015], [-6.022, 2.833, 4.015], [-10.037, 8.5, 4.015], [-2.007, 2.833, 4.015], [-8.029, 4.245, 4.015], [-4.015, 4.245, 4.015], [-8.029, 9.911, 4.015], [0.0, 4.245, 4.015], [-8.029, 5.667, 6.022], [-6.022, 7.089, 6.022], [-4.015, 5.667, 6.022], [-2.007, 7.089, 6.022], [4.015, 5.667, 6.022], [-10.037, 7.089, 6.022], [0.0, 5.667, 6.022], [-2.007, 1.422, 6.022], [-0.013, 4.22, 8.008], [-8.038, 9.888, 8.025], [-8.026, 4.246, 8.036], [-4.013, 4.25, 8.032], [-2.001, 8.504, 8.022], [-2.022, 2.819, 8.032], [-6.017, 8.497, 8.036], [-10.05, 8.483, 8.04], [-0.024, 5.641, 10.001], [-8.057, 11.304, 10.028], [-8.024, 5.688, 10.029], [-3.994, 5.685, 10.034], [-1.997, 7.114, 10.04], [-2.033, 1.386, 10.036], [-10.058, 7.058, 10.058], [-6.008, 7.105, 10.068], [-0.028, 4.17, 11.97], [-8.061, 9.867, 12.039], [-3.985, 4.302, 12.052], [-1.986, 8.574, 12.023], [-8.025, 4.319, 12.067], [-2.051, 2.774, 12.052], [-5.999, 8.511, 12.091], [-10.069, 8.411, 12.1], [-0.108, 5.446, 14.017], [-1.98, 7.259, 14.05], [-8.179, 11.107, 14.129], [-3.865, 5.57, 14.188], [-2.15, 1.453, 14.153], [-7.955, 5.521, 14.228], [-5.966, 7.318, 14.248], [-10.14, 7.226, 14.307], [-3.649, 8.346, 16.37], [1.502, 4.264, 16.399], [-3.077, 3.431, 16.422], [-6.075, 10.572, 16.463], [-8.075, 7.756, 16.468], [-0.472, 1.413, 16.537], [-5.673, 5.514, 16.556], [-1.087, 6.291, 16.593], [-0.805, 3.82, 18.123], [-8.328, 10.203, 18.139], [-5.362, 3.105, 18.137], [-3.378, 5.97, 18.156], [-7.904, 5.237, 18.183], [-5.832, 8.087, 18.16], [1.218, 6.646, 18.177], [-10.295, 7.375, 18.204], [-0.544, 1.361, 19.978], [-3.081, 3.467, 19.931], [-5.614, 5.578, 20.0], [-8.079, 7.727, 19.979], [1.466, 4.196, 19.946], [-1.083, 6.296, 19.991], [-3.599, 8.415, 19.951], [-6.089, 10.557, 19.988], [-8.338, 10.206, 21.733], [1.189, 6.661, 21.689], [-5.346, 3.111, 21.696], [-7.85, 5.232, 21.746], [-10.34, 7.374, 21.711], [-0.814, 3.832, 21.69], [-3.346, 5.943, 21.716], [-5.832, 8.068, 21.718], [-0.561, 1.353, 23.438], [-3.082, 3.465, 23.419], [-5.596, 5.588, 23.505], [-8.087, 7.718, 23.464], [1.45, 4.182, 23.453], [-1.079, 6.303, 23.46], [-3.588, 8.421, 23.469], [-6.08, 10.556, 23.5], [-8.338, 10.199, 25.221], [1.172, 6.655, 25.17], [-5.347, 3.112, 25.21], [-7.84, 5.228, 25.268], [-10.344, 7.373, 25.193], [-0.804, 3.847, 25.184], [-3.344, 5.946, 25.227], [-5.835, 8.057, 25.211], [-0.576, 1.37, 26.871], [-3.07, 3.464, 26.84], [-5.582, 5.576, 27.069], [-8.085, 7.71, 26.906], [1.468, 4.197, 26.977], [-1.086, 6.303, 26.975], [-3.597, 8.409, 26.968], [-6.102, 10.549, 27.036]]}, "structure_relaxed_in_r2scan": {"lattice_angstrom": [[4.015, 5.667, 0.0], [-12.044, 5.667, 0.0], [1.697, -2.672, 43.765]], "species": ["Ir", "Ir", "Ir", "Ir", "Ir", "Ir", "Ir", "Ir", "Al", "Al", "Y", "Y", "Y", "Y", "Y", "Y", "As", "As", "As", "As", "Y", "Ga", "As", "As", "As", "Ga", "Ga", "Ga", "Al", "Al", "Al", "Al", "As", "As", "As", "As", "Ga", "As", "Ga", "As", "Ga", "As", "Ga", "As", "Al", "Al", "Al", "Al", "As", "As", "As", "As", "Ga", "As", "Ga", "As", "Ga", "As", "Ga", "As", "Al", "Al", "Al", "Al", "As", "As", "As", "As", "Ga", "As", "Ga", "As", "Ga", "As", "Ga", "As", "Al", "Al", "Al", "Al", "As", "As", "As", "As", "Ga", "As", "Ga", "As", "Ga", "As", "Ga", "As", "As", "As", "As", "As", "Al", "Al", "Al", "Al", "Ga", "Ga", "Ga", "Ga", "As", "As", "As", "As", "As", "As", "As", "Al", "As", "Al", "Al", "Al", "Ga", "As", "Ga", "Ga", "As", "Ga", "As", "As", "Y", "Y", "Y", "Y", "Y", "Y", "Y", "Y", "Ir", "Ir", "Ir", "Ir", "Ir", "Ir", "Ir", "Ir", "Y", "Y", "Y", "Y", "Y", "Y", "Y", "Y", "Ir", "Ir", "Ir", "Ir", "Ir", "Ir", "Ir", "Ir", "Y", "Y", "Y", "Y", "Y", "Y", "Y", "Y", "Ir", "Ir", "Ir", "Ir", "Ir", "Ir", "Ir", "Ir", "Y", "Y", "Y", "Y", "Y", "Y", "Y", "Y"], "cartesian_positions_angstrom": [[-0.146, 4.374, -15.0], [-7.482, 10.721, -15.007], [-4.544, 3.666, -14.953], [-9.559, 7.771, -14.888], [-6.969, 5.699, -14.925], [-2.034, 1.689, -14.864], [-2.468, 6.596, -14.876], [-5.003, 8.53, -14.832], [-4.688, 6.083, -13.879], [-2.315, 4.252, -13.77], [2.237, 4.574, -13.542], [-9.325, 5.406, -13.255], [-7.078, 7.941, -13.027], [-0.115, 7.173, -13.043], [0.072, 1.835, -12.977], [-2.853, 8.986, -13.016], [-0.107, 4.502, -12.083], [-4.368, 4.404, -12.073], [-7.675, 10.384, -11.874], [-9.953, 7.265, -10.289], [-2.204, 4.241, -10.442], [-8.018, 5.449, -10.406], [-2.069, 7.248, -10.24], [-6.26, 7.332, -10.196], [-1.889, 1.476, -10.061], [-4.344, 6.006, -10.002], [0.099, 5.884, -9.869], [-11.81, 5.805, -9.758], [-9.981, 8.437, -8.153], [-2.081, 8.503, -8.087], [-6.008, 8.514, -8.062], [-2.045, 2.798, -7.918], [-8.047, 4.308, -8.109], [-4.059, 4.282, -8.051], [-0.0, 4.227, -8.025], [-8.028, 9.904, -7.942], [-8.029, 5.667, -6.022], [-6.022, 7.089, -6.022], [-4.015, 5.667, -6.022], [-2.007, 7.089, -6.022], [4.015, 5.667, -6.022], [-10.037, 7.089, -6.022], [0.0, 5.667, -6.022], [-2.007, 1.422, -6.022], [-6.022, 8.5, -4.015], [-6.022, 2.833, -4.015], [2.007, 2.833, -4.015], [-2.007, 2.833, -4.015], [-8.029, 4.245, -4.015], [-4.015, 4.245, -4.015], [-8.029, 9.911, -4.015], [0.0, 4.245, -4.015], [-8.029, 5.667, -2.007], [-6.022, 7.089, -2.007], [-4.015, 5.667, -2.007], [-2.007, 7.089, -2.007], [4.015, 5.667, -2.007], [-10.037, 7.089, -2.007], [0.0, 5.667, -2.007], [-2.007, 1.422, -2.007], [-6.022, 8.5, 0.0], [-6.022, 2.833, 0.0], [-10.037, 8.5, 0.0], [-2.007, 2.833, 0.0], [-8.029, 4.245, 0.0], [-4.015, 4.245, 0.0], [-8.029, 9.911, 0.0], [0.0, 4.245, 0.0], [-8.029, 5.667, 2.007], [-6.022, 7.089, 2.007], [-4.015, 5.667, 2.007], [-2.007, 7.089, 2.007], [4.015, 5.667, 2.007], [-10.037, 7.089, 2.007], [0.0, 5.667, 2.007], [-2.007, 1.422, 2.007], [-6.022, 8.5, 4.015], [-6.022, 2.833, 4.015], [-10.037, 8.5, 4.015], [-2.007, 2.833, 4.015], [-8.029, 4.245, 4.015], [-4.015, 4.245, 4.015], [-8.029, 9.911, 4.015], [0.0, 4.245, 4.015], [-8.029, 5.667, 6.022], [-6.022, 7.089, 6.022], [-4.015, 5.667, 6.022], [-2.007, 7.089, 6.022], [4.015, 5.667, 6.022], [-10.037, 7.089, 6.022], [0.0, 5.667, 6.022], [-2.007, 1.422, 6.022], [-0.008, 4.237, 8.004], [-8.035, 9.902, 8.016], [-8.026, 4.254, 8.024], [-4.015, 4.254, 8.016], [-2.004, 8.507, 8.025], [-2.017, 2.83, 8.03], [-6.019, 8.502, 8.041], [-10.047, 8.492, 8.044], [-0.012, 5.657, 9.996], [-8.047, 11.32, 10.014], [-8.026, 5.691, 10.015], [-4.006, 5.684, 10.013], [-2.004, 7.103, 10.029], [-2.022, 1.401, 10.024], [-10.052, 7.07, 10.054], [-6.013, 7.107, 10.063], [-0.011, 4.196, 11.951], [-8.052, 9.879, 12.002], [-4.004, 4.279, 11.996], [-1.999, 8.549, 12.02], [-8.03, 4.305, 12.025], [-2.032, 2.805, 12.037], [-6.004, 8.511, 12.096], [-10.059, 8.435, 12.104], [-0.064, 5.472, 14.015], [-2.03, 7.19, 14.036], [-8.16, 11.093, 14.113], [-3.902, 5.504, 14.149], [-2.111, 1.488, 14.111], [-7.96, 5.461, 14.216], [-5.972, 7.286, 14.244], [-10.106, 7.263, 14.31], [-3.642, 8.349, 16.358], [1.496, 4.272, 16.386], [-3.099, 3.397, 16.4], [-6.077, 10.596, 16.467], [-8.067, 7.754, 16.472], [-0.472, 1.416, 16.518], [-5.649, 5.512, 16.554], [-1.108, 6.262, 16.582], [-0.805, 3.791, 18.136], [-8.322, 10.172, 18.169], [-5.376, 3.102, 18.13], [-3.378, 5.98, 18.184], [-7.889, 5.253, 18.194], [-5.833, 8.127, 18.162], [1.214, 6.638, 18.159], [-10.302, 7.38, 18.19], [-0.549, 1.357, 19.977], [-3.09, 3.465, 19.94], [-5.612, 5.579, 20.009], [-8.079, 7.73, 19.994], [1.459, 4.196, 19.962], [-1.082, 6.298, 19.996], [-3.602, 8.42, 19.965], [-6.09, 10.564, 20.006], [-8.339, 10.207, 21.732], [1.189, 6.663, 21.692], [-5.352, 3.108, 21.705], [-7.85, 5.23, 21.746], [-10.345, 7.379, 21.711], [-0.814, 3.832, 21.692], [-3.345, 5.946, 21.715], [-5.832, 8.063, 21.728], [-0.561, 1.356, 23.45], [-3.082, 3.467, 23.437], [-5.594, 5.58, 23.522], [-8.092, 7.72, 23.478], [1.449, 4.188, 23.479], [-1.075, 6.303, 23.478], [-3.59, 8.417, 23.484], [-6.088, 10.558, 23.521], [-8.345, 10.202, 25.253], [1.18, 6.666, 25.199], [-5.341, 3.104, 25.242], [-7.846, 5.232, 25.283], [-10.348, 7.382, 25.22], [-0.803, 3.838, 25.214], [-3.337, 5.947, 25.251], [-5.842, 8.059, 25.237], [-0.569, 1.368, 26.91], [-3.065, 3.466, 26.884], [-5.586, 5.57, 27.085], [-8.094, 7.712, 26.934], [1.461, 4.199, 27.033], [-1.071, 6.304, 27.011], [-3.604, 8.41, 26.983], [-6.107, 10.553, 27.076]]}}], "notes_on_the_results": {"notes": ["in cells 1 and 2 the two interfaces together are rich in the semiconductor's anions, as the search could choose among a face's endings and add atoms; a real contact with fewer to draw on could have another barrier", "in all of its cells the two crystals have mixed, so the interface isn't abrupt: the barrier there is that of the mixed layer found, and not of the contact's own crystal and face, and the interface energy includes the heat of that reaction, as far as this thin cell and short search let it go", "the search could add or remove atoms at the chemical potentials given, as if from a reservoir, and the interface energy includes what that gained; had the two crystals been their only source, with pure elements left over or the alloy's proportions shifted, the same cells would give 0.71 J/m², or less if those elements reacted in turn"]}, "run_times": ["structure search with the learned potential PET-MAD, 4 runs (89 to 180 atoms): 459 to 821 s each on 16 vCPUs (AMD EPYC).", "r²SCAN relaxation in our DFT code, 4 runs (89 to 180 atoms): 83 to 307 s each on 16 vCPUs (AMD EPYC).", "r²SCAN single point in our DFT code (138 atoms): 314 s on 60 vCPUs (AMD EPYC).", "r²SCAN single point in our DFT code, 2 runs (89 to 131 atoms): 209 to 319 s each on 16 vCPUs (AMD EPYC).", "r²SCAN single point in our DFT code (180 atoms): 111 s on 60 vCPUs (AMD EPYC)."]}